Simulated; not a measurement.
{"formula": "Mg3Al2Si3O12", "space_group": "Ia-3d", "property": "point defect", "of": {"defect": "B on Si's site"}, "method": {"name": "HSE06 supercell at one k-point, with the atoms held where r²SCAN left them after a search in PBEsol, and corrected for its size", "program": "VASP 6.6.1, with our DFT code for the band gap and the permittivities, and pydefect 0.10.1 for the correction"}, "notes": ["Each charge's spin was chosen at a k-point that splits degenerate levels, and in PBEsol unless another came close there, so a higher one may be the true one. Only the nearest neighbours are listed, so longer bonds may be left out.", "The remaining notes are on the crystal's structure and ground state.", "The gap in r²SCAN is typically 20 to 30% too narrow, by our tests."], "caution": "Some of these results are doubtful; see the notes after them.", "structure": {"cell": {"a": 11.449}, "sites": [["Mg", "24c", 0.125, 0, 0.25], ["Al", "16a", 0, 0, 0], ["Si", "24d", 0.375, 0, 0.25], ["O", "96h", 0.033, 0.5506, 0.3467]], "relaxed_in": "r²SCAN", "starting_structure": "a measured one from the Crystallography Open Database"}, "values": {"host_band_gap_eV": 7.05, "stable_charges": null, "transition_levels": [{"charges": "+1/0", "above_valence_band_eV": null, "below_conduction_band_eV": null}, {"charges": "0/-1", "above_valence_band_eV": 1.56, "below_conduction_band_eV": 5.5}]}, "ground_state": {"method": "r²SCAN", "program": "our DFT code", "energy_above_hull_meV_per_atom": 17, "magnetic_order": "none"}, "notes_on_the_results": {"notes": ["Charges from +3 to −1 were calculated, in a supercell of 80 atoms whose images lie 9.9 Å apart. There, at one mean-value k-point, away from Γ, VASP relaxed 20 defect structures with PBEsol, and then, with r²SCAN, the best at each charge that the defect held. A relaxation stops, often at its first step in the second functional, once it is predicted to gain under 4 meV more in the first or 8 meV in the second, and that gain is counted. One that runs out of steps may have up to 50 meV left. The size correction (after Kumagai and Oba) uses a static permittivity of 13.1.", "VASP then ran HSE06 on four of the defect's structures and on the perfect cell, with the atoms held. Those are the states that were stable in r²SCAN or might become so, and the hybrid hasn't tested any other charge. The valence-band top is the perfect cell's highest level, moved by r²SCAN's step from its k-point to the true top, and the gap of 7.1 eV is HSE06's by our DFT code.", "The study in r²SCAN has these doubts. At a charge of +2 the last hole lies on the host, is repelled by the defect, and is bound by less than the valence-band top moves from r²SCAN to HSE06, so that charge isn't counted. At a charge of +1, but for the move of the valence-band top to HSE06's, holes are bound hardly more deeply than in the perfect crystal, if at all, and may lie on the host. So that charge isn't counted. Whether a charge more positive than 0 is stable isn't known, since that turns on an energy that this method can't give. The hybrid ran only on its structures, so a level beside a charge of +1 isn't settled here either.", "A charge of +2 isn't counted, since in r²SCAN the last carrier at +2 lies on the host, and is repelled by the defect.", "As the Fermi level rises through the gap, the defect's charge seems to go from +2 to +1, then 0, then −1. (+2/+1) isn't settled, and came out 0.52 eV above the valence-band top and 6.54 eV below the conduction-band bottom. (+1/0) isn't settled, and came out 0.89 eV above the valence-band top and 6.16 eV below the conduction-band bottom. (0/−1) lies 1.56 eV above the valence-band top and 5.50 eV below the conduction-band bottom.", "Counting from the valence-band top, the study from r²SCAN's energies, in the same gap, has (+2/+1) at 0.61 eV; (+1/0) at 1.19 eV; (0/−1) at 1.74 eV. Not all of that study's levels are settled.", "At a charge of −1, it has 4 O at 1.51 Å, where Si had 4 O at 1.63 Å. At a charge of 0, with one unpaired electron and 89% of the atoms' spin on two O, it has 4 O at 1.48 to 1.52 Å, where Si had 4 O at 1.63 Å. At a charge of +1, with two unpaired electrons and 87% of the atoms' spin on four O, it has 4 O at 1.47 Å, where Si had 4 O at 1.63 Å. At a charge of +2, with one unpaired electron and 59% of the atoms' spin on two O, it has 4 O at 1.38 to 1.55 Å, where Si had 4 O at 1.63 Å, and lies 0.5 Å off the site, and two O have formed a bond of 1.47 Å.", "At a charge of +2, HSE06 leaves a force of 1.8 eV/Å, net of any in the perfect cell, on an atom, so that state might gain up to some tenths of an eV by relaxing.", "HSE06 often makes so wide a gap too narrow, by a few tenths of an eV or, in the widest, by over 2 eV, so levels may lie further from one edge or both than is given, and one just inside the true gap may be missed."], "on_the_method": {"known_error": "Only two deep acceptors' levels were checked, which were 0.06 and 0.13 eV deeper than measured."}}, "run_times": {"this_property": ["Our DFT code, r²SCAN single point (80 atoms, 3×3×3 k-mesh): 8 s on 16 vCPUs (AMD EPYC).", "Our DFT code, HSE06 single point (80 atoms, 2×2×2 k-mesh): 2.9 min on 16 vCPUs (AMD EPYC).", "Our DFT code, r²SCAN single point with band energies (80 atoms, 3×3×3 k-mesh, bands at 4 k-points): 12 s on 16 vCPUs (AMD EPYC).", "Our DFT code, r²SCAN DFPT Γ-point phonons, permittivity and Born charges with their ground state (80 atoms, 3×3×3 k-mesh, further k-points of its own for the field's response): 2.5 min on 16 vCPUs (AMD EPYC).", "pydefect, finite-size charge corrections, 25 runs: 2 to 3 s each on 4 vCPUs (AMD EPYC), summing to 56 s.", "Its runs, timed or not, include those on the perfect crystal, and the semilocal search for the defect's structures."]}}